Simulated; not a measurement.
{"formula": "Sc3AgO", "space_group": "Pm-3m", "property": "electric field gradients and quadrupole couplings", "method": {"name": "r²SCAN", "program": "dft", "known_error": "In our tests on 74 crystals, 83 quadrupole couplings of various elements lay typically 10% from the measured ones, and within 25% four times in five, though small ones can be far off."}, "notes": ["The gradients are for atoms at rest. Vzz is the tensor's principal value of largest size. A coupling is the size of eQVzz/h, for the isotope's tabulated quadrupole moment Q (Stone, IAEA, INDC(NDS)-0833, 2021)."], "values": {"sites": {"Sc": {"Vzz_1e21_V_per_m2": -0.69, "asymmetry": 0.0, "Vzz_axis": "along ⟨100⟩ (towards a neighbouring O)", "isotope": "45Sc", "quadrupole_coupling_size_MHz": 3.68, "highest_NQR_line_MHz": 0.789}, "Ag": {"Vzz_1e21_V_per_m2": 0.0}, "O": {"Vzz_1e21_V_per_m2": 0.0}}}, "structure": {"cell": {"a": 4.388}, "sites": [["Sc", "3c", 0, 0.5, 0.5], ["Ag", "1a", 0, 0, 0], ["O", "1b", 0.5, 0.5, 0.5]], "relaxed_in": "r²SCAN", "starting_structure": "a calculated one from the Open Quantum Materials Database"}, "ground_state": {"method": "r²SCAN", "program": "dft", "energy_above_hull_meV_per_atom": 38, "magnetic_order": "none"}, "notes_on_the_results": {"notes": ["Among the atoms of Sc, Vzz lies along 3 different directions.", "The remaining notes are on the crystal's structure and ground state.", "The crystal lies 38 meV per atom above another structure of this formula, one from OQMD in space group I4/mcm."]}, "run_times": {"this_property": ["r²SCAN single point with electric field gradients, 2 runs (5 atoms): 7 s (2,000 k-points) and 12 s (4,394 k-points) on 4 vCPUs (AMD EPYC)."]}}